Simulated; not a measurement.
{"formula": "Sr2CeOsO6", "space_group": "P2_1/c", "property": "electric field gradients and quadrupole couplings", "method": {"name": "r²SCAN", "program": "dft", "known_error": "These runs use the DFT code's usual PAW data, as the ground state did."}, "notes": ["The gradients are for atoms at rest. Vzz is the tensor's principal value of largest size. A coupling is the size of eQVzz/h, for the isotope's tabulated quadrupole moment Q (Stone, IAEA, INDC(NDS)-0833, 2021). A site's number counts its element's sites in the structure's order.", "Spin–orbit coupling is left out, which can move the gradients at and beside Ce and Os. In our tests it moved some heavy elements' by next to nothing, and Bi's in Bi₂Se₃ by over half.", "We haven't compared a gradient at Os with measurement, so the known error doesn't cover it.", "The gradient at Os depends on how its open d shell is filled, which spin–orbit coupling, left out here, can change. In our tests on four salts of Fe with nearly degenerate d orbitals, the splittings were mostly 1.6 to 3 times too large.", "The remaining notes are on the crystal's structure and ground state.", "The ground state's band edges weren't searched for again with spin–orbit coupling, so its gap with that may be too wide. The ground state's two gaps alone don't show whether spin–orbit coupling has inverted the bands.", "The magnetic orders were compared without spin–orbit coupling, which is strong on Os, and can change which is lowest.", "r²SCAN can choose the wrong magnetic order, or give one to a crystal that really has none."], "caution": "The crystal's structure or ground state is in some doubt; see the notes after the results.", "structure": {"cell": {"a": 5.833, "b": 5.872, "c": 10.066, "beta": 124.56}, "sites": [["Sr", "4e", 0.2618, 0.0413, 0.7533], ["Ce", "2a", 0, 0, 0], ["Os", "2d", 0.5, 0, 0.5], ["O", "4e", 0.1877, 0.0164, 0.2642], ["O", "4e", 0.2668, 0.6921, 0.0391], ["O", "4e", 0.3454, 0.221, 0.0401]], "relaxed_in": "r²SCAN", "starting_structure": "a guess, made by putting other elements into another crystal's structure, and relaxing or resizing it with learned potentials"}, "values": {"sites": {"Sr": {"Vzz_1e21_V_per_m2": -4.67, "asymmetry": 0.48, "isotope": "87Sr", "quadrupole_coupling_size_MHz": 34.4, "highest_NQR_line_MHz": 5.63}, "Ce": {"Vzz_1e21_V_per_m2": null}, "Os": {"Vzz_1e21_V_per_m2": 22.7, "asymmetry": 0.58, "isotope": "189Os", "quadrupole_coupling_size_MHz": 473, "highest_NQR_line_MHz": 249}, "O1": {"Vzz_1e21_V_per_m2": 4.99, "asymmetry": 0.2, "isotope": "17O", "quadrupole_coupling_size_MHz": 3.09, "highest_NQR_line_MHz": 0.92}, "O2": {"Vzz_1e21_V_per_m2": 4.17, "asymmetry": 0.34, "isotope": "17O", "quadrupole_coupling_size_MHz": 2.58, "highest_NQR_line_MHz": 0.758}, "O3": {"Vzz_1e21_V_per_m2": 4.85, "asymmetry": 0.47, "isotope": "17O", "quadrupole_coupling_size_MHz": 3.0, "highest_NQR_line_MHz": 0.867}}}, "ground_state": {"method": "r²SCAN", "program": "dft", "energy_above_hull_meV_per_atom": 52, "magnetic_order": "antiferromagnetic", "kind_of_order_is_decided_in_this_method": false}, "notes_on_the_results": {"notes": ["In 10²¹ V/m², Vzz comes out as +5.45 (asymmetry 0.58) at Ce. That isn't given as a value, since the f shell may be partly filled, and this calculation can't be relied on for which of its orbitals are filled.", "By Löwdin's projections in the DFT code, Os's d orbitals hold 5.94 electrons, and dxy + dx²−y² − (dxz + dyz)/2 − dz² is +0.47, with z along the axis of Vzz. These counts move charge from anions to cations, so they compare only between sites with like neighbours, and to about 0.03 electron. A positive imbalance makes Vzz more positive, but uneven p orbitals, which aren't counted, often outweigh it.", "The gradients are those of the magnetic state, whose order, uneven filling of the orbitals or slight distortion can give a site a gradient or an asymmetry that the structure's symmetry forbids. Where it makes a site's atoms differ, the largest is given. Vzz runs from +20.6 to +22.7 at Os and from +4.23 to +5.45 at Ce. An NQR line leaves out the hyperfine field of that order, which would split it.", "The remaining notes are on the crystal's structure and ground state.", "Without a U, the gap in r²SCAN of a compound with moments on an open d shell can be several times too narrow."]}, "run_times": {"this_property": ["r²SCAN single point with electric field gradients (40 atoms, 150 k-points, spin-polarised): 4.4 min on 16 vCPUs (Intel Xeon).", "r²SCAN single point (40 atoms, 150 k-points, spin-polarised): 1.8 min on 16 vCPUs (AMD EPYC).", "Together these used 99 vCPU-minutes."]}}